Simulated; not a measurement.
{"formula": "SrPtGe", "space_group": "P2_13", "property": "surface energy and work function", "of": {"face": "(1 1 1)", "terminations": ["Pt, with 3 Ge at 0.32 Å beneath it as cut", "Sr, with Ge at 0.41 Å beneath it as cut"]}, "method": {"name": "r²SCAN on a slab", "program": "dft", "known_error": "In our r²SCAN tests, work functions were 0.2 eV too low on average and up to 0.7 (37 faces of 16 crystals), and five elements' mean surface energies within 21% of measurement; compounds' are untested."}, "notes": ["The surface stress is rough: in our test on one face of a metal, it went from 0.8 to 1.9 N/m with the mesh and the thickness.", "The cut breaks 13.1 Sr–Ge (3.38 to 3.42 Å), 7.9 Sr–Pt (3.33 Å), 7.9 Sr–Sr (4.06 Å) and 3.9 Pt–Ge (2.41 Å) bonds per nm², for the two new faces together.", "The slab's two sides differ, so its energy and stress are their means, and any pair of numbers is in the order of the terminations.", "The slab is bare and stoichiometric. A learned potential (PET-OMat) chose its cut and starting positions, from which r²SCAN relaxed it, with its middle held. A reconstruction may have been missed, and no other thickness was tried.", "The values leave out spin–orbit coupling."], "structure": {"cell": {"a": 6.627}, "sites": [["Sr", "4a", 0.1176, 0.1176, 0.1176], ["Pt", "4a", 0.8336, 0.8336, 0.8336], ["Ge", "4a", 0.4156, 0.4156, 0.4156]], "relaxed_in": "r²SCAN", "starting_structure": "a calculated one from the Materials Project", "slab": {"atoms": 36, "thickness_A": 11.5, "surface_cell": {"a": 9.37, "b": 9.37, "gamma": 60.0}}}, "values": {"mean_surface_energy_J_per_m2": 1.11, "work_function_eV": [4.05, 3.52], "mean_tensile_surface_stress_averaged_over_directions_N_per_m": 0.3, "outer_atoms_move_out_from_slab_middle_A": [{"Pt": -0.17}, {"Sr": -0.24}]}, "ground_state": {"method": "r²SCAN", "program": "dft", "energy_above_hull_meV_per_atom": 0, "magnetic_order": "none"}, "notes_on_the_results": {"notes": ["Another cut of this face gives 1.11 J/m², as the mean of its two sides."]}, "run_times": {"this_property": ["The learned potential PET-OMat, first guess at the structure, which DFT may not use (12 atoms): 9 s on 4 vCPUs (Intel Xeon).", "The learned potential PET-OMat, screening and relaxations of candidate slabs, 4 runs (at most 112 atoms): from 74 s (1 face) to 4.3 min (9 faces) on 16 vCPUs (AMD EPYC), summing to 8.8 min.", "r²SCAN relaxation in a fixed cell, 5 runs (cell with vacuum): from 40 s (36 atoms, 16 k-points, 5 steps) to 1.8 min (24 atoms, 36 k-points, 9 steps) on 16 vCPUs (AMD EPYC), summing to 5.8 min.", "r²SCAN single point, 7 runs: from 32 s (12 atoms, 810 k-points) to 90 s (36 atoms, 54 k-points, cell with vacuum) on 16 vCPUs (AMD EPYC), summing to 5.9 min.", "r²SCAN single point (12 atoms, 612 k-points): 3.5 min on 4 vCPUs (AMD EPYC).", "Together these used 5.7 vCPU-hours.", "These runs were for 5 cuts of its faces together."]}}